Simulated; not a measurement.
{"formula": "Ba4PbS5", "space_group": "I4", "property": "band gap", "method": {"name": "HSE06, without phonons or spin–orbit coupling, but for the values that name the coupling", "program": "dft", "known_error": "In our tests on 150 semiconductors to which it gave 1 to 4 eV, HSE06 missed the measured gap by 0.3 eV on average, and was up to about 1 eV too narrow in ionic ones."}, "notes": ["The change that spin–orbit coupling makes to the gap is from HSE06 made self-consistent with it.", "Coordinates of k are in the reciprocal axes of the conventional cell."], "values": {"band_gap_eV": 3.04, "gap_type": "indirect", "valence_top_at": "zone-boundary point k = (0.5, 0, 0.5)", "conduction_bottom_at": "zone-boundary point k = (1, 0, 0)", "least_direct_gap_eV": 3.31, "least_direct_gap_at": "zone-boundary point k = (0.5, 0.5, 0)", "band_gap_with_spin_orbit_eV": 3.0, "gap_type_with_spin_orbit": "direct, or nearly so", "least_direct_gap_with_spin_orbit_eV": 3.0}, "structure": {"cell": {"a": 9.964, "c": 6.353}, "sites": [["Ba", "8c", 0.1004, 0.2985, 0], ["Pb", "2a", 0, 0, 0.4791], ["S", "2a", 0, 0, 0.0476], ["S", "8c", 0.0975, 0.2948, 0.4992]], "relaxed_in": "r²SCAN+rVV10", "starting_structure": "a calculated one from the Alexandria database"}, "ground_state": {"method": "r²SCAN+rVV10", "program": "dft", "energy_above_hull_meV_per_atom": 4, "band_gap_eV": 2.55, "band_gap_with_spin_orbit_eV": 2.54, "magnetic_order": "none"}, "run_times": {"this_property": ["HSE06 single point with band energies, 2 runs (10 atoms): 20 s (3×3×3 k-mesh, bands at 3 k-points) and 24 s (45 k-points, bands at 7 k-points) on 16 vCPUs (Intel Xeon).", "HSE06+SOC single point with band energies (10 atoms, 3×3×3 k-mesh, bands at 3 k-points): 74 s on 16 vCPUs (AMD EPYC).", "Together these used 31 vCPU-minutes."]}}